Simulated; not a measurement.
{"formula": "PuTcF7", "space_group": "P2_1", "property": "magnetic ground state among collinear orders", "method": {"name": "r²SCAN", "program": "dft", "known_error": "On compounds of Ce, Yb and the actinides in our tests, it told rightly whether a magnet has a net moment or is an antiferromagnet in 29 of 41, and gave moments to 30 of 43 that have no magnetic order."}, "notes": ["The moments are spins alone, and a site's is that within a sphere whose radius is about 0.4 of its atom's shortest bond. That holds only a third to three quarters of a 4d or 5d ion's spin.", "A label such as F2 counts that element's sites, in the structure's order.", "The values with spin–orbit coupling rest on a further run, with no atom moved and the spins started along c. All the others leave it out. A small change in an actinide's spin doesn't show that the coupling matters little.", "A partly filled 5f shell has several states in r²SCAN, and a calculation can end in one that is up to 0.1 eV per atom above the lowest, with another gap and another ranking of the magnetic orders.", "The moments on plutonium are the spins alone, without the orbital moment, which opposes the spin and is usually as large or larger. The real moments on plutonium, and their order, may be quite different, or they may vanish. With five 5f electrons plutonium's real moment is about 1 μB at most, and with six it is zero, so a larger spin here doesn't mean a larger real moment.", "r²SCAN puts the filled 5f levels of plutonium too high and the empty ones too low, so the real gap may be much wider than r²SCAN's, as it was by 1.5 to 2 eV in our tests of three dioxides.", "The ground state's two gaps alone don't show whether spin–orbit coupling has inverted the bands.", "With spin–orbit coupling a gap in r²SCAN is usually too narrow, unless the bands are inverted, so it needn't be nearer the real one than the gap without."], "caution": "Some of these results are doubtful; see the notes after them.", "structure": {"cell": {"a": 6.1, "b": 5.65, "c": 8.32, "beta": 101.01}, "sites": [["Pu", "2a", 0.1705, 0, 0.1858], ["Tc", "2a", 0.3014, 0.0096, 0.7199], ["F", "2a", 0.0664, 0.6752, 0.0235], ["F", "2a", 0.0375, 0.8156, 0.7129], ["F", "2a", 0.1196, 0.2933, 0.7157], ["F", "2a", 0.2487, 1.0035, 0.4836], ["F", "2a", 0.3621, 0.0209, 0.9589], ["F", "2a", 0.4398, 0.7088, 0.2827], ["F", "2a", 0.5032, 0.2339, 0.2675]], "relaxed_in": "r²SCAN", "starting_structure": "a guess, made by putting other elements into another crystal's structure, and relaxing or resizing it with learned potentials"}, "values": {"magnetic_order": "ferrimagnetic", "kind_of_order_is_decided_in_this_method": true, "net_moment_μB_per_formula_unit": 2.0, "magnetisation_T": 0.17, "site_moments_μB": {"Pu": 4.32, "Tc": -1.67, "F2": -0.07, "F3": -0.06, "F4": -0.07, "F5": -0.06, "F6": -0.06, "F7": -0.06}, "with_spin_orbit": {"sizes_of_spin_moments_μB": {"Pu": 4.15, "Tc": 1.65}, "net_spin_moment_μB_per_formula_unit": 1.86}, "without_it_on_the_same_k_points": {"sizes_of_spin_moments_μB": {"Pu": 4.32, "Tc": 1.67}, "net_spin_moment_μB_per_formula_unit": 2.0}, "list_of_orders": [{"order": "the ground state's order (spins opposed in all of the Pu–Tc pairs at 4.10 Å, all at 4.18 Å, all at 4.21 Å and all at 4.36 Å)", "energy_meV_per_magnetic_atom": 0}, {"order": "spins opposed in none of the Pu–Tc pairs at 4.10 Å, all at 4.18 Å, all at 4.21 Å and all at 4.36 Å", "energy_meV_per_magnetic_atom": 1.0}, {"order": "spins opposed in all of the Pu–Tc pairs at 4.10 Å, all at 4.18 Å, all at 4.21 Å and none at 4.36 Å", "energy_meV_per_magnetic_atom": 1.9}, {"order": "spins opposed in none of the Pu–Tc pairs at 4.10 Å, all at 4.18 Å, all at 4.21 Å and none at 4.36 Å", "energy_meV_per_magnetic_atom": 3.5}]}, "ground_state": {"method": "r²SCAN", "program": "dft", "energy_above_hull_meV_per_atom": 0}, "notes_on_the_results": {"notes": ["By their coarse meshes of k-points, the list's energies can be several meV off.", "Spins are opposed in all of the Pu–Tc pairs at 4.10 Å and in all at 4.18 Å. The pairs that F bridges at over 140° are Pu–F–Tc at 4.10 to 4.36 Å (140 to 178°), all opposed; and Pu–F–Pu at 4.41 Å (150°), all parallel.", "This is the lowest state found from 19 collinear starts. The list's distances and energies, per Pu or Tc atom, are from rougher runs with fewer k-points, on the structure relaxed from parallel spins. Some spins of a parallel start turned over by themselves, so there is no relaxed parallel state to compare with. The list leaves out further states, from +7.3 up."]}}